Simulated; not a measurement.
{"property": "formation energy and charge levels of a defect in a 2D semiconductor or insulator", "host": "monolayer GeS (puckered)", "formula": "GeS", "defect": "an adatom of Sb", "symbol": "Sb_ad", "series": ["Adatoms on monolayer GeS, with what is put in changing", "Monolayers with Sb as an adatom, with the host changing"], "method": "Plane-wave PAW DFT in our DFT code, on a free-standing monolayer that repeats only in its plane, with no symmetry and no vibrations. r²SCAN+rVV10 made 103 rough relaxations in a cell of 48 sites at one k-point, from different sites, remade bonds, random moves and net spins, and from the lowest neutral shapes among 120 relaxations in a learned potential. The search had no starts from the learned potential PET-MAD. In 3,051 other cases its starts gave a neutral form over 0.1 eV (4% of a typical gap) below the other first starts' in 1.0%, and such a form of another defect in 2.4%. That test covered only neutral states. r²SCAN+rVV10 relaxed the lowest few at each charge in the main cell of 100 sites at Γ, and HSE06, which has no dispersion here, relaxed the lowest few of those, and each charge's shape at the next. r²SCAN+rVV10 also tried HSE06's lowest. rev-vdW-DF2 relaxed only r²SCAN+rVV10's lowest, or failing that HSE06's. Each of these three functionals has its own lattice, which is held. Forces were brought under 0.025 eV/Å. The charges from −2 to +2 were tried. The screened hybrid is a single point on HSE06's structure. It is r²SCAN with a share of exact exchange that follows the sheet's calculated screening, from 12% at short range to 100% at long range. Spin–orbit coupling is only in the values that name it, which are single points with any moment along the normal. Each listed charge's lowest state in the main cell was tested by our DFT code's search for lower electronic states. A charged cell is corrected to a lone defect by our own form of the dielectric-slab correction (after Komsa and others, Phys. Rev. X 4, 031044), with r²SCAN+rVV10's static polarisabilities and the far atoms' potentials.", "lab_check_and_known_error": "This kind missed its lab check for levels, sites and ionisation energies, and passed it for the type of doping. The levels were measured by tunnelling in Mo and W dichalcogenides on substrates, while these sheets are free, and are themselves uncertain by 0.1 to 0.35 eV. With spin–orbit shifts added, HSE06's one-electron levels missed 21 measured depths by 0.30 eV on average (14% of the gap, against a mark of 10%), mostly by being shallower, and ordered 87% of clearly different pairs rightly. Its charge transition levels missed 12 by 0.29 eV (15%), the screened hybrid's by 0.27 (14%), and both ordered only 55% rightly. HSE06 had the measured type of doping in 24 of 26 cases, and the site, shape or spin in 10 of 14, some of them measured on thicker crystals, and two hosts' ionisation energies missed by 3% on average. Before doubtful measurements were set aside those were 25 of 29, 10 of 15 and, for three hosts, 6%. No formation energy was checked against a measurement. In r²SCAN+rVV10, and mostly in Mo and W dichalcogenides, a cell about twice as large moved formation energies and levels by 0.02 eV on average (under 1% of the mean energy or gap), though a shallow carrier's can move by 0.2. In that functional VASP repeated 49 formation energies to 0.02 eV on average (0.7% of their mean size), and 99 levels to under 0.01 eV (0.3% of the gap). In 59 cases from across this kind, a search with three times the starts found an HSE06 state that was over 0.1 eV lower (4% of a typical gap) at 10 of 195 charges, by up to 0.85 eV, though at none in a Mo or W dichalcogenide.", "definitions": "A defect counts as named while its guests stay near their sites and no other atom leaves its own by most of a bond. Other defects of the same atoms, such as swaps, weren't searched in full. Charge transition levels are thermodynamic, between the lowest shapes and spins found at each charge, and include the weakly screened energy of charging a sheet in vacuum. Of the band gaps, only the screened hybrid's and G₀W₀'s have that energy too, so a level just beyond another method's edge (a negative depth) can be inside a free sheet's gap. The screened hybrid's depths can be a few tenths of an eV too large, as its gap is mostly wider than G₀W₀'s and lacks spin–orbit coupling. A substrate or a dielectric would narrow the gap, and make donors and acceptors shallower. A carrier spreads over the cell if its mean weight on the outer half of the atoms is over 60% of that on all. A charge that is only such a carrier isn't counted, and a method that doesn't hold a charge has no value for its levels. A defect that is positive at mid-gap acts as a donor, and one that is negative as an acceptor, while a neutral one may still be a deep trap. There two charges are given where a level lies within 0.1 eV, and a neutral defect's spread carrier counts as given up. The screening length is 2π times the in-plane polarisability. One-electron levels are Kohn–Sham eigenvalues above that method's valence band, aligned by the far atoms with no charge correction. They're among the ten bands on either side of the last filled one, less those that spread over the cell. Without spin or spin–orbit coupling each holds two electrons. HSE06's solid reservoirs have r²SCAN+rVV10's cells, which are scaled to its own minimum unless they hold layers, chains or molecules. In a limit that is rich in one of the host's elements, the monolayer sets the other's, and no further compound is considered. A method in which the monolayer is unstable against its elements has no such limits. Heights count from the bent sheet, and nearest atoms are in Å from the defect's middle, with z along the normal. Moments are Hirshfeld's. A small v is a vacancy.", "notes": ["In r²SCAN+rVV10 the level to the charge -2 lies well inside the conduction band, and isn't listed.", "In the screened hybrid the charge +2 is stable over less than 0.15 eV, which is within the method's error."], "host_values": {"lattice_constants_Å": {"HSE06": [3.543, 4.653], "r²SCAN+rVV10": [3.533, 4.606], "rev-vdW-DF2": [3.67, 4.376]}, "bonds_in_HSE06_Å": {"Ge–S": [2.4, 2.41]}, "band_gap_eV": {"HSE06": 2.46, "screened hybrid": 3.46, "r²SCAN+rVV10": 1.98, "rev-vdW-DF2": 1.65, "r²SCAN+rVV10 with spin–orbit coupling": 1.96, "G₀W₀ from r²SCAN, on HSE06's structure": 3.44}, "valence_band_from_the_vacuum_eV": {"HSE06": -5.59, "screened hybrid": -6.14, "r²SCAN+rVV10": -5.34, "rev-vdW-DF2": -5.16, "r²SCAN+rVV10 with spin–orbit coupling": -5.34}, "static_screening_length_in_r²SCAN+rVV10_Å": 34.8, "carriers_trapped_by_the_perfect_sheet": {"about": "In the same cells and methods, the sheet with no defect was searched for a pair of holes or of electrons that traps itself, from joined atoms and broken bonds, and in HSE06 for a single carrier, from a few distortions. A positive depth means that they are lower trapped than in the band, and a negative one that the state is metastable. No barrier to trapping was calculated, and none of this was checked against a measurement.", "states": [{"carriers": "an electron", "structure_in_HSE06": "No bond is made or broken. The sheet bends by 0.1 Å across the cell. The largest moment is 0.28 μB, on Ge.", "transition": "(0/-1)", "below_the_conduction_band_eV": {"HSE06": -0.33, "screened hybrid": 0.19}}, {"carriers": "two electrons", "structure_in_HSE06": "One S lies 0.87 Å outwards and 0.64 Å sideways from a site of S, with 2 Ge at 2.31 Å. From it, that site's other neighbours are 1 Ge at 3.06 Å. Of the host's atoms, these have drawn apart: Ge–S from 2.41 to 3.12 Å and Ge–S from 2.41 to 3.13 Å. The sheet bends by 0.4 Å across the cell.", "transition": "(0/-2)", "below_the_conduction_band_eV": {"HSE06": -0.29, "screened hybrid": 0.2, "r²SCAN+rVV10": -0.5}}, {"carriers": "a hole", "structure_in_HSE06": "No bond is made or broken. The sheet bends by 0.2 Å across the cell. The largest moment is 0.40 μB, on Ge.", "transition": "(+1/0)", "above_the_valence_band_eV": {"HSE06": -0.45, "screened hybrid": 0.01}}, {"carriers": "two holes", "structure_in_HSE06": "One S lies 0.40 Å outwards and 1.13 Å sideways from a site of S, with 3 Ge at 2.27, 2.50 and 2.58 Å. From it, that site's other neighbours are 1 Ge at 4.03 Å. The sheet bends by 0.5 Å across the cell.", "transition": "(+2/0)", "above_the_valence_band_eV": {"HSE06": -0.61, "screened hybrid": -0.24, "r²SCAN+rVV10": -0.97}}]}, "formation_energy_eV_per_formula_unit": {"HSE06": -0.44, "r²SCAN+rVV10": -0.32, "rev-vdW-DF2": -0.46}}, "formation_energy_when_neutral_eV": {"caution": "Some of these results are doubtful; see the notes after them.", "from solid Sb (R-3m)": {"HSE06": 1.81, "r²SCAN+rVV10": 1.89, "rev-vdW-DF2": 2.01}, "notes_on_the_results": {"caution": ["In HSE06 the neutral adatom has moved one of the sheet's atoms 1.4 Å off its site, so this isn't a plain adatom's value."]}}, "energy_released_as_the_free_neutral_atom_joins_the_sheet_eV": {"HSE06": 0.69, "r²SCAN+rVV10": 0.9, "rev-vdW-DF2": 0.92}, "charge_with_the_Fermi_level_at_mid_gap": {"HSE06": "0", "screened hybrid": "0", "r²SCAN+rVV10": "0", "rev-vdW-DF2": "+1 or 0"}, "charges_stable_within_the_gap": {"HSE06": [1, 0, -1], "screened hybrid": [2, 1, 0, -1]}, "charge_transition_levels": [{"transition": "(+2/+1)", "from_the_vacuum_eV": {"HSE06": -5.96, "screened hybrid": -6.02, "r²SCAN+rVV10": -5.96, "rev-vdW-DF2": -5.83, "r²SCAN+rVV10 with spin–orbit coupling": -5.98}, "above_the_valence_band_eV": {"HSE06": -0.36, "screened hybrid": 0.13, "r²SCAN+rVV10": -0.63, "rev-vdW-DF2": -0.68, "r²SCAN+rVV10 with spin–orbit coupling": -0.64}, "below_the_conduction_band_eV": {"HSE06": 2.82, "screened hybrid": 3.33, "r²SCAN+rVV10": 2.61, "rev-vdW-DF2": 2.33, "r²SCAN+rVV10 with spin–orbit coupling": 2.6}, "notes_on_the_results": {"caution": ["In HSE06 and the screened hybrid the perfect sheet's own level for trapped holes is deeper than this one or within 0.2 eV of it, so in this step the defect holds them little better, if at all."]}}, {"transition": "(+1/0)", "caution": "Some of these results are doubtful; see the notes after them.", "from_the_vacuum_eV": {"HSE06": -4.51, "screened hybrid": -4.68, "r²SCAN+rVV10": -4.59, "rev-vdW-DF2": -4.32, "r²SCAN+rVV10 with spin–orbit coupling": -4.59}, "above_the_valence_band_eV": {"HSE06": 1.08, "screened hybrid": 1.46, "r²SCAN+rVV10": 0.75, "rev-vdW-DF2": 0.84, "r²SCAN+rVV10 with spin–orbit coupling": 0.75}, "below_the_conduction_band_eV": {"HSE06": 1.38, "screened hybrid": 2.0, "r²SCAN+rVV10": 1.23, "rev-vdW-DF2": 0.82, "r²SCAN+rVV10 with spin–orbit coupling": 1.21}, "notes_on_the_results": {"caution": ["In HSE06 the neutral adatom has moved one of the sheet's atoms 1.4 Å off its site, so this level may join two forms."]}}, {"transition": "(0/-1)", "caution": "Some of these results are doubtful; see the notes after them.", "from_the_vacuum_eV": {"HSE06": -3.99, "screened hybrid": -4.02, "r²SCAN+rVV10": -4.02, "rev-vdW-DF2": -4.01, "r²SCAN+rVV10 with spin–orbit coupling": -4.02}, "above_the_valence_band_eV": {"HSE06": 1.6, "screened hybrid": 2.12, "r²SCAN+rVV10": 1.31, "rev-vdW-DF2": 1.15, "r²SCAN+rVV10 with spin–orbit coupling": 1.31}, "below_the_conduction_band_eV": {"HSE06": 0.85, "screened hybrid": 1.34, "r²SCAN+rVV10": 0.67, "rev-vdW-DF2": 0.51, "r²SCAN+rVV10 with spin–orbit coupling": 0.64}, "notes_on_the_results": {"caution": ["In HSE06 the neutral adatom has moved one of the sheet's atoms 1.4 Å off its site, so this isn't a plain adatom's value."]}}], "agreement_of_the_methods": "HSE06, r²SCAN+rVV10 and rev-vdW-DF2 agree on the sign of the formation energy from the elements, and span 0.20 eV, or 10% of the largest. HSE06, screened hybrid, r²SCAN+rVV10 and rev-vdW-DF2 agree on its charge at mid-gap, though a level lies close to there. From the vacuum, the 4 functionals' (+2/+1) levels span 0.19 eV, or 8% of HSE06's gap. From the vacuum, the 4 functionals' (+1/0) levels span 0.36 eV, or 15% of HSE06's gap. From the vacuum, the 4 functionals' (0/-1) levels span 0.03 eV, or 1% of HSE06's gap.", "states": [{"charge": 2, "method": "HSE06", "net_spin_μB": 1, "structure": "One Sb lies 1.45 Å beyond the sheet's outer plane of atoms, bridging two atoms, with 1 S at 2.46 Å and 1 Ge at 2.66 Å. The sheet bends by 0.2 Å across the cell.", "largest_moments_μB": ["Sb 0.58", "Ge 0.12", "S 0.09"], "Bader_charges_e": ["Sb +0.59"], "one_electron_levels_in_the_gap_eV": {"HSE06": ["1.92: up, empty, 46% on Ge, 33% on S, 22% on Sb", "2.18: up, empty, 36% on S, 34% on Ge, 30% on Sb", "2.41: up, empty, 67% on Ge, 31% on S", "1.06: down, empty, 46% on Sb, 28% on Ge, 27% on S", "2.03: down, empty, 48% on Ge, 33% on S, 19% on Sb", "2.29: down, empty, 39% on Ge, 36% on S, 25% on Sb", "2.42: down, empty, 67% on Ge, 31% on S"], "r²SCAN+rVV10 with spin–orbit coupling": ["0.59: empty", "1.39: empty", "1.48: empty", "1.61: empty", "1.71: empty", "1.86 (×2): empty"]}, "charge_correction_eV": 2.74, "nearest_atoms": ["Sb 0.00 0.00 2.54", "S 0.55 1.61 0.76", "Ge -0.99 -1.70 0.74", "Ge 2.39 -1.58 1.07", "S -2.92 1.57 0.85", "S 0.69 -3.23 0.72"]}, {"charge": 1, "method": "HSE06", "net_spin_μB": 0, "structure": "One Sb lies 1.42 Å beyond the sheet's outer plane of atoms, bridging two atoms, with 1 S at 2.48 Å and 1 Ge at 2.61 Å.", "Bader_charges_e": ["Sb +0.34"], "one_electron_levels_in_the_gap_eV": {"HSE06": ["0.25: filled, 41% on Sb, 30% on S, 29% on Ge", "2.15: empty, 48% on Ge, 34% on S, 18% on Sb", "2.41: empty, 47% on Ge, 38% on S, 16% on Sb"], "r²SCAN+rVV10 with spin–orbit coupling": ["0.29 (×2): filled", "1.66 (×2): empty", "1.91 (×4): empty"]}, "charge_correction_eV": 0.71, "nearest_atoms": ["Sb 0.00 0.00 2.69", "S 0.48 1.64 0.90", "Ge -0.96 -1.70 0.96", "Ge 2.42 -1.60 1.53", "S 0.69 -3.27 1.02", "S -2.97 1.55 0.94"], "next_states_found": [{"higher_by_eV": {"HSE06": 1.08}, "net_spin_μB": 2, "structure": "One Ge lies 1.12 Å outwards and 1.09 Å sideways from a site of Ge, with 2 S at 2.40 Å and 1 Sb at 2.75 Å. From it, that site's other neighbours are 1 S at 4.08 Å. One Sb lies 2.13 Å beyond the sheet's outer plane of atoms, in line with a site of S on the sheet's far side along the normal, with 2 Ge at 2.61 and 2.75 Å."}]}, {"charge": 0, "method": "HSE06", "net_spin_μB": 1, "structure": "One Ge lies 1.01 Å outwards and 1.03 Å sideways from a site of Ge, with 2 S at 2.41 Å and 1 Sb at 2.77 Å. From it, that site's other neighbours are 1 S at 3.60 Å. One Sb lies 2.11 Å beyond the sheet's outer plane of atoms, bridging two atoms, with 2 Ge at 2.61 and 2.77 Å.", "largest_moments_μB": ["Sb 0.82"], "Bader_charges_e": ["Ge +0.67", "Sb +0.06"], "one_electron_levels_in_the_gap_eV": {"HSE06": ["0.12: up, filled, 63% on S, 37% on Ge", "2.39: up, empty, 46% on Ge, 36% on S, 18% on Sb", "0.01: down, filled, 38% on Ge, 31% on S, 31% on Sb", "0.12: down, filled, 63% on S, 37% on Ge", "1.51: down, empty, 63% on Sb, 22% on Ge, 16% on S"], "r²SCAN+rVV10 with spin–orbit coupling": ["0.02: filled", "0.14 (×2): filled", "1.05: empty", "1.85: empty", "1.91: empty"]}, "nearest_atoms": ["Ge 0.00 0.51 2.42", "Sb 0.01 -2.04 3.50", "S 0.00 2.22 -0.75", "S 1.93 -0.23 1.19", "S -1.94 -0.24 1.19", "Ge 0.00 -3.30 1.20", "Ge 3.53 1.58 1.36", "Ge -3.54 1.58 1.36", "S 1.78 4.59 1.01", "S -1.78 4.59 1.01"], "next_states_found": [{"higher_by_eV": {"HSE06": 0.05}, "net_spin_μB": 1, "structure": "One Sb lies 1.73 Å beyond the sheet's outer plane of atoms, bridging two atoms, with 2 Ge at 2.54 and 2.90 Å. Of the host's atoms, these have drawn apart: Ge–S from 2.41 to 3.04 Å. The sheet bends by 0.4 Å across the cell."}]}, {"charge": -1, "method": "HSE06", "net_spin_μB": 0, "structure": "One Ge lies 1.29 Å outwards and 1.33 Å sideways from a site of Ge, with 2 S at 2.44 Å and 1 Sb at 2.68 Å. From it, that site's other neighbours are 1 S at 4.24 Å. One Sb lies 2.21 Å beyond the sheet's outer plane of atoms, in line with a site of S on the sheet's far side along the normal, with 2 Ge at 2.52 and 2.68 Å. The sheet bends by 0.2 Å across the cell.", "Bader_charges_e": ["Ge +0.57", "Sb -0.25"], "one_electron_levels_in_the_gap_eV": {"HSE06": ["0.18: filled, 61% on S, 37% on Ge", "0.35: filled, 44% on Ge, 29% on Sb, 27% on S", "0.94: filled, 65% on Sb, 21% on Ge, 14% on S"], "r²SCAN+rVV10 with spin–orbit coupling": ["0.18 (×2): filled", "0.30 (×2): filled", "0.86 (×2): filled"]}, "charge_correction_eV": 0.73, "nearest_atoms": ["Ge 0.00 0.39 2.75", "Sb 0.00 -2.12 3.70", "S 0.00 2.45 -0.97", "S 1.91 0.00 1.28", "S -1.91 0.00 1.28", "Ge 0.00 -3.19 1.42", "Ge -3.48 1.78 1.40", "Ge 3.48 1.78 1.40", "S 1.77 4.77 0.95", "S -1.77 4.77 0.95", "Ge 1.76 -0.57 -1.00", "Ge -1.75 -0.57 -1.00"], "next_states_found": [{"higher_by_eV": {"HSE06": 0.02}, "net_spin_μB": 0, "structure": "One Sb lies 1.39 Å beyond the sheet's outer plane of atoms, with 1 S at 2.46 Å and 2 Ge at 2.80 Å. Of the host's atoms, these have drawn apart: Ge–S from 2.41 to 2.99 Å (×2). The sheet bends by 0.4 Å across the cell."}]}], "lowest_neutral_shapes_of_the_search": [{"method": "r²SCAN+rVV10, roughly, in the small cell", "above_the_lowest_eV": 0.0, "net_spin_μB": 1, "structure": "One Ge lies 0.96 Å outwards and 0.97 Å sideways from a site of Ge, with 2 S at 2.40 Å and 1 Sb at 2.78 Å. From it, that site's other neighbours are 1 S at 3.54 Å. One Sb lies 2.09 Å beyond the sheet's outer plane of atoms, bridging two atoms, with 2 Ge at 2.61 and 2.78 Å."}, {"method": "r²SCAN+rVV10, roughly, in the small cell", "above_the_lowest_eV": 0.08, "net_spin_μB": 1, "structure": "One Sb lies 1.40 Å beyond the sheet's outer plane of atoms, with 1 S at 2.46 Å and 2 Ge at 2.84 Å. Of the host's atoms, these have drawn apart: Ge–S from 2.41 to 2.86 Å. The sheet bends by 0.2 Å across the cell."}, {"method": "r²SCAN+rVV10, roughly, in the small cell", "above_the_lowest_eV": 0.12, "net_spin_μB": 1, "structure": "One Sb lies 1.73 Å beyond the sheet's outer plane of atoms, with 2 Ge at 2.53 and 2.96 Å. Of the host's atoms, these have drawn apart: Ge–S from 2.41 to 2.94 Å. The sheet bends by 0.2 Å across the cell."}, {"method": "r²SCAN+rVV10, roughly, in the small cell", "above_the_lowest_eV": 0.18, "net_spin_μB": 1, "structure": "One Sb lies 2.08 Å beyond the sheet's outer plane of atoms, in line with a site of S on the sheet's far side along the normal, with 1 Ge at 2.50 Å."}], "run_times": ["r²SCAN+rVV10 single point in our DFT code (48 atoms): 17 s on 4 vCPUs (AMD EPYC).", "r²SCAN+rVV10 rough relaxations of the search, up to eight in turn, in our DFT code, 20 runs (49 atoms): 70 to 8,105 s each on 4 vCPUs (AMD EPYC 9755).", "relaxations with a learned potential, and not DFT (49 atoms): 17 s on one shared H100.", "r²SCAN+rVV10 single point in our DFT code, 6 runs (100 to 101 atoms): 32 to 116 s each on 16 vCPUs (AMD EPYC, AMD EPYC 9755, Intel Xeon, Intel Xeon 6975P-C).", "r²SCAN+rVV10 relaxation in our DFT code, 15 runs (101 atoms): 104 to 339 s each on 16 vCPUs (AMD EPYC 9755, Intel Xeon 6975P-C).", "HSE06 single point in our DFT code (100 atoms): 12 s on one H200.", "HSE06 relaxation in our DFT code, 12 runs (101 atoms): 16 to 30 s each on one H100.", "HSE06 search for a lower electronic state in our DFT code, 6 runs (101 atoms): 28 to 37 s each on one H100.", "r²SCAN+rVV10 search for a lower electronic state in our DFT code, 6 runs (101 atoms): 185 to 362 s each on 16 vCPUs (AMD EPYC 9755, Intel Xeon 6975P-C, Intel Xeon Platinum 8488C).", "screened hybrid single point in our DFT code (100 atoms): 23 s on one H200.", "screened hybrid single point with a search for a lower electronic state in our DFT code, 4 runs (101 atoms): 36 to 70 s each on one H100.", "rev-vdW-DF2 single point in our DFT code (100 atoms): 49 s on 16 vCPUs (Intel Xeon).", "rev-vdW-DF2 relaxation with a search for a lower electronic state in our DFT code, 4 runs (101 atoms): 119 to 350 s each on 16 vCPUs (AMD EPYC 9755, Intel Xeon 6975P-C).", "r²SCAN+rVV10 spin–orbit single point in our DFT code (100 atoms): 9 s on one H200.", "r²SCAN+rVV10 spin–orbit single point with a search for a lower electronic state in our DFT code, 4 runs (101 atoms): 11 to 27 s each on one H100."]}